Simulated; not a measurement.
{"formula": "Y(BH4)3", "space_group": "Fm-3c", "property": "point defect", "of": {"defect": "interstitial H"}, "method": {"name": "DD-RSH-CAM supercell at one k-point, with the atoms held where r²SCAN left them after a search in PBEsol, and corrected for its size", "program": "VASP 6.6.1, with our DFT code for the band gap and the permittivities, and pydefect 0.10.1 for the correction", "known_error": "Hydrogen's levels were 0.13 eV from measured ones on average in eight semiconductors, though in wide gaps it came out deep where a shallow state is also seen."}, "notes": ["Charges from +1 to −1 were calculated, in a supercell of 128 atoms whose images lie 11.0 Å apart. There, at one mean-value k-point, away from Γ, VASP relaxed ten defect structures with PBEsol, and then, with r²SCAN, the best at each charge that the defect held. A relaxation stops, often at its first step in the second functional, once it is predicted to gain under 4 meV more in the first or 8 meV in the second, and that gain is counted. One that runs out of steps may have up to 50 meV left. The size correction (after Kumagai and Oba) uses a static permittivity of 5.0.", "Only its likeliest places were calculated, so a lower one may have been missed. Only the nearest neighbours are listed, so longer bonds may be left out.", "The remaining notes are on the crystal's structure and ground state.", "The gap in r²SCAN is typically 20 to 30% too narrow, by our tests."], "structure": {"cell": {"a": 10.993}, "sites": [["Y", "8b", 0, 0, 0], ["B", "24c", 0.25, 0, 0], ["H", "96i", 0, 0.0927, 0.1886]], "relaxed_in": "r²SCAN", "starting_structure": "a calculated one from the Open Quantum Materials Database"}, "values": {"host_band_gap_eV": 8.17, "stable_charges": [1, -1], "transition_levels": [{"charges": "+1/-1", "above_valence_band_eV": 6.07, "below_conduction_band_eV": 2.09}]}, "ground_state": {"method": "r²SCAN", "program": "our DFT code", "energy_above_hull_meV_per_atom": 0, "magnetic_order": "none"}, "notes_on_the_results": {"notes": ["VASP then ran DD-RSH-CAM on three of the defect's structures and on the perfect cell, with the atoms held. Those are the states that were stable in r²SCAN or might become so, and the hybrid hasn't tested any other charge. The valence-band top is the perfect cell's highest level, moved by r²SCAN's step from its k-point to the true top, and the gap of 8.2 eV is DD-RSH-CAM's by our DFT code. DD-RSH-CAM's share of exact exchange falls from 100% at short range to 37% at long range, which is the inverse of the crystal's electronic permittivity, and is half way between at 0.4 Å.", "As the Fermi level rises through the gap, the defect's charge goes from +1 to −1. (+1/−1) lies 6.07 eV above the valence-band top and 2.09 eV below the conduction-band bottom. It takes more than one electron at once (negative U), and there the charge 0 lies 0.28 eV higher.", "Counting from the valence-band top, the study from r²SCAN's energies, in HSE06's gap of 5.9 eV, has (+1/−1) at 4.57 eV. That puts (+1/−1) 1.32 eV below HSE06's conduction-band bottom.", "At a charge of −1, it has 1 B at 1.36 Å and 1 Y at 2.02 Å. At a charge of +1, it has 1 H at 0.76 Å, and one B atom has moved 1.4 Å away from it."]}, "run_times": {"this_property": ["Our DFT code, r²SCAN DFPT permittivity and Born charges with their ground state (32 atoms, 3×3×3 k-mesh, further k-points of its own for the field's response): 10 s on 16 vCPUs (AMD EPYC).", "Our DFT code, RPA@r²SCAN dielectric matrix at one q-point with its ground state (32 atoms, 1 k-point, 1,385 empty bands, 150 eV screening cutoff): 11 s on 16 vCPUs (AMD EPYC).", "Our DFT code, DD-RSH-CAM single point (32 atoms, 16 k-points): 11 s on 16 vCPUs (AMD EPYC).", "Our DFT code, r²SCAN single point (32 atoms, 3×3×3 k-mesh): 4 s on 4 vCPUs (AMD EPYC).", "Our DFT code, HSE06 single point (32 atoms, 16 k-points): 14 s on 16 vCPUs (Intel Xeon).", "Our DFT code, r²SCAN single point with band energies (32 atoms, 4×4×4 k-mesh, bands at 4 k-points): 4 s on 4 vCPUs (AMD EPYC).", "Our DFT code, r²SCAN DFPT Γ-point phonons, permittivity and Born charges with their ground state (32 atoms, 3×3×3 k-mesh, further k-points of its own for the field's response): 15 s on 16 vCPUs (AMD EPYC).", "pydefect, finite-size charge corrections, 12 runs: 2 to 4 s each on 4 vCPUs, summing to 29 s.", "Its runs, timed or not, include those on the perfect crystal, and the semilocal search for the defect's structures."]}}